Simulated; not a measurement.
{"formula": "Na2SrGeS4", "space_group": "R3c", "property": "spin–orbit splittings at the band edges", "method": {"name": "r²SCAN with spin–orbit coupling", "program": "dft", "known_error": "In our tests on 11 semiconductors with no atom heavier than tellurium, r²SCAN's split-off energies were typically 5% under the measured ones (in Carrier and Wei, arXiv:cond-mat/0403409), while its gaps are usually too narrow, and its spin splittings have had only one test against measurement (Sakano et al., arXiv:1205.3005)."}, "notes": ["The bands, and so the gap, were made self-consistent with spin–orbit coupling, with no atom moved.", "The remaining notes are on the crystal's structure and ground state.", "The gap in r²SCAN is typically 20 to 30% too narrow, by our tests."], "structure": {"cell": {"a": 23.673, "c": 6.948}, "sites": [["Na", "18b", 0.0064, 0.4648, 0], ["Na", "18b", 0.0673, 0.358, 0.8134], ["Sr", "18b", 0.145, 0.0103, 0.2739], ["Ge", "18b", -0.0003, 0.191, 0.7778], ["S", "18b", 0.002, 0.2532, 0.5322], ["S", "18b", 0.0082, 0.1064, 0.6821], ["S", "18b", 0.0741, 0.2534, 0.9915], ["S", "18b", 0.1852, 0.4258, 0.6112]], "relaxed_in": "r²SCAN", "starting_structure": "a measured one from the Crystallography Open Database"}, "values": {"r²SCAN_gap_without_the_coupling_eV": 3.18, "r²SCAN_gap_with_the_coupling_eV": 3.18, "valence_top_at": "Γ", "conduction_bottom_at": "Γ", "valence_spin_splitting_meV": 0, "valence_spin_splitting_coefficient_α_eV_Å": "under 0.05", "conduction_spin_splitting_meV": 0, "conduction_spin_splitting_coefficient_α_eV_Å": "under 0.05"}, "measured": ["Measured: band gap 3.8 eV (powder, optical absorption edge).", "Measured: optical gap 3.8 eV (at an unstated temperature, from the absorption edge)."], "ground_state": {"method": "r²SCAN", "program": "dft", "energy_above_hull_meV_per_atom": 0, "magnetic_order": "none"}, "notes_on_the_results": {"notes": ["Without the coupling, neither edge is a threefold level that lies clear of the other bands, so no split-off energy is given.", "Spins at the valence edge: the band's two branches lie within 1 meV of each other. Near Γ they have no splitting that is linear in k, or one with a coefficient under 0.05 eV Å. The fit gives about 0.007, which is too small to be resolved here.", "Spins at the conduction edge: the band's two branches lie within 1 meV of each other. Near Γ they have no splitting that is linear in k, or one with a coefficient under 0.05 eV Å. The fit gives about 0.006, which is too small to be resolved here."]}, "run_times": {"this_property": ["r²SCAN+SOC single point with band energies (48 atoms, 8 k-points, with a search for the band edges over many further k-points): 12 min on 16 vCPUs (Intel Xeon)."]}}